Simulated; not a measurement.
{"formula": "PdPt3B2", "space_group": "Pm", "property": "Bader charges", "method": {"name": "r²SCAN, with Bader's analysis of the density", "program": "our DFT code", "known_error": "In our tests on over 100 crystals, our DFT code's and VASP's mean charges of an element differed by 0.01 e in the median, and by about 0.3 e at most, in perchlorates, where our DFT code's match a calculation with all the electrons."}, "notes": ["Sites are numbered by element in the order of the structure's list, and are given only where an element's atoms differ by 0.05 e or more.", "A Bader charge is not an oxidation state: in a salt it's usually smaller, and in an alloy it also counts how the atoms share the space.", "Our own script averages the atoms' charges, and gives any maximum of the density on a bond between two like atoms of a non-metal or metalloid to those atoms.", "Electrons between the atoms, as in an electride, count as an atom's unless the density has a maximum there.", "The values leave out spin–orbit coupling."], "values": {"mean_charges_e": {"Pd": 0.06, "Pt": -0.28, "B": 0.39}, "charges_of_unlike_sites_e": {"Pt1": -0.29, "Pt2": -0.3, "Pt3": -0.24}, "mean_basin_volumes_Å3": {"Pd": 15.0, "Pt": 17.1, "B": 5.9}}, "structure": {"cell": {"a": 4.36, "b": 3.249, "c": 5.515, "beta": 91.01}, "sites": [["Pd", "1a", 0, 0, 0], ["Pt", "1a", 0.4915, 0, 0.675], ["Pt", "1b", 0.4995, 0.5, 0.174], ["Pt", "1b", 0.9928, 0.5, 0.5009], ["B", "1a", 0.7412, 0, 0.3405], ["B", "1b", 0.2626, 0.5, 0.8346]], "relaxed_in": "r²SCAN", "starting_structure": "a calculated one from the Open Quantum Materials Database"}, "ground_state": {"method": "r²SCAN", "program": "our DFT code", "energy_above_hull_meV_per_atom": 0, "magnetic_order": "none"}, "run_times": {"this_property": ["Our DFT code, r²SCAN single point with Bader charges (6 atoms, 1,134 k-points): 67 s on 4 vCPUs (AMD EPYC)."]}}